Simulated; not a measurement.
{"step": "CH3OH* → CH3* + OH*", "face": "Mo(321)", "about": "Part of a network of reactions for the thermal atomic layer deposition of Mo on itself. The slab was cut from the crystal at rev-vdW-DF2's lattice (a = 3.149 Å), and is 8.2 Å thick, with its lowest 45% of atoms held. It has narrow (110) terraces, between close-packed steps. In rev-vdW-DF2's tests of this slab with Cl, CO and an adatom, a finer k-mesh than the energies' moved an energy of adsorption by up to 0.02 eV (0.9%), a wider cell (where the site was the same) by 0.010 eV (0.5%), and more held layers by 0.007 eV (0.4%), where the percentages are of those energies' mean size.", "method": "Plane-wave PAW DFT in our DFT code. rev-vdW-DF2 made the structures and vibrations, from starts that learned potentials proposed, and r²SCAN+rVV10, optB88-vdW and RPBE are single points on those structures. optB88-vdW is close kin to rev-vdW-DF2, so their agreement shows little, and RPBE has no dispersion, so it binds large fragments too weakly. A star marks what is adsorbed. Each fragment is alone in its cell on a clean face, where a film that grows is crowded and rough. Energies are electronic, with no zero-point energy unless they say so. The slab is Mo66, with its lowest 30 atoms held, in a cell of 1.11 nm² by 25 Å, with a dipole correction. Its k-mesh is 2×2 shifted for structures and 3×3 for energies, which are extrapolated from a Gaussian smearing of 0.2 eV. Each energy had a search for lower electronic states. rev-vdW-DF2's also tested for a magnet, and the other methods have spin only where it found one. Wavenumbers are with the slab held still, so by the reduced mass the stretch of a bond to one of its atoms is too low, by up to about half where that atom is much the lighter. Reactants and products are each at their lowest found, and apart, from runs that aren't among those timed here. Free molecules and solids were relaxed in rev-vdW-DF2 too, in cells and meshes of their own, and each method has one cutoff for them and the slab. Atoms count as bonded within 1.22 times the sum of their covalent radii plus 0.1 Å, and hollows of different stacking aren't told apart.", "search": "The learned potential PET-MAD began 18 scans and 40 guesses with the bonds half made, and refined the lowest, which it also tried at 24 other places. Another learned potential climbed from 32 copies of the lowest tops. DFT tried 4 of the lowest paths, and a lower one may exist. Moves between sites and conformers are taken to be faster than the step. One calculator jumped between all these structures, which is the likely cause of any warning on its trajectory's energy.", "known_errors": ["Against 15 barriers of small molecules on Ru, Rh, Ir and NiAl, derived from measurements (three are those of functionals that match molecular beams, one of them RPBE), the mean absolute error was 0.41 eV (46% of the mean size) in rev-vdW-DF2, 0.50 (55%) in r²SCAN+rVV10, 0.35 (39%) in optB88-vdW and 0.16 (18%) in RPBE. On average rev-vdW-DF2 put the 7 from the gas 0.56 eV (77%) too low, the 5 splittings on the surface 0.29 eV (31%) too low and the 3 recombinations 0.28 eV (22%) too high. In rev-vdW-DF2, 29 differences between them of over 0.2 eV (0.87 on average) were 58% off, and 86% had the right sign. So rev-vdW-DF2 missed our pass mark (0.2 eV and 25%, with differences under 50% off and 85% right in sign). RPBE met it. Trends between faces are barely tested. No measured case had a halogen, a precursor or a large ligand, or was on Mo or a silicide.", "A random 162 steps were searched again on PET-MAD alone, about three times as hard and from another seed. In rev-vdW-DF2 its top was over 0.1 eV lower (about 14% of a typical barrier) in 24, and that much higher in 11. Only 10 of the lower ones were converged saddles that lead to the products, and those were at most 0.5 eV lower.", "As a test of the program alone, VASP made r²SCAN+rVV10 single points on the same structures for 1099 steps of smaller fragments without spin. Its barriers differed from our DFT code's by a mean 0.004 eV (0.6% of their mean size), and by at most 0.03."], "outcome": "The top is a saddle that was converged on DFT's forces, with a negative curvature along its mode. DFT relaxations from its two sides gave the structures before and after it. Those could stop at 0.05 eV/Å, so either may be a shelf and no true minimum.", "top_above_the_reactants_eV": {"rev-vdW-DF2": 0.79, "r²SCAN+rVV10": 0.77, "optB88-vdW": 0.72, "RPBE": 0.74, "range": "0.07 eV, 9% of their mean size (0.07 eV without RPBE)"}, "top_above_the_free_molecule_eV": {"rev-vdW-DF2": -0.25, "r²SCAN+rVV10": -0.43, "optB88-vdW": -0.32, "RPBE": 0.29, "range": "0.72 eV, 223% of their mean size (0.18 eV without RPBE)", "signs": "differ, but only by RPBE's"}, "reaction_energy_eV": {"rev-vdW-DF2": -2.3, "r²SCAN+rVV10": -2.55, "optB88-vdW": -2.31, "RPBE": -2.26, "range": "0.29 eV, 12% of their mean size (0.25 eV without RPBE)", "signs": "agree"}, "rates": {"about": "By transition-state theory, at kT/h over the highest in free energy of the top and the two sides, with no tunnelling, diffusion or count of equivalent paths. Where two fragments meet, a constant is per site, and is to be multiplied by both coverages. The adsorbate's atoms vibrate harmonically on a rigid slab, with imaginary modes and those under 50 cm⁻¹ raised to that, which understates the entropy of what is loosely bound.", "°C": [200, 300, 400], "forward": {"rev-vdW-DF2_zero_point_change_to_the_top_eV": -0.14, "rev-vdW-DF2_prefactor_over_the_top_at_300_°C_per_s": "2.4e+13", "log10_rate_constant_per_s": {"rev-vdW-DF2": [6.3, 7.7, 8.6], "r²SCAN+rVV10": [6.5, 7.8, 8.8], "optB88-vdW": [7.0, 8.2, 9.1], "RPBE": [6.8, 8.1, 9.0], "range": [0.7, 0.5, 0.5], "range_without_RPBE": [0.7, 0.5, 0.5]}}, "backward": {"rev-vdW-DF2_zero_point_change_to_the_top_eV": 0.01, "rev-vdW-DF2_prefactor_over_the_top_at_300_°C_per_s": "6.6e+13", "log10_rate_constant_per_s": {"rev-vdW-DF2": [-19.2, -13.4, -9.3], "r²SCAN+rVV10": [-21.6, -15.4, -11.0], "optB88-vdW": [-18.6, -12.9, -8.9], "RPBE": [-18.3, -12.6, -8.6], "range": [3.3, 2.8, 2.4], "range_without_RPBE": [3.0, 2.5, 2.1]}}, "from_the_gas": {"about": "Of an ideal gas that is trapped at every collision, and then either leaves or takes this step, on 15 sites a nm².", "collisions_per_site_and_s_at_10_Pa": [14000.0, 13000.0, 12000.0], "log10_chance_per_collision": {"rev-vdW-DF2": [-0.1, -0.3, -0.4], "r²SCAN+rVV10": [0.0, 0.0, 0.0], "optB88-vdW": [0.0, -0.1, -0.2], "RPBE": [-5.2, -4.7, -4.2], "range": [5.2, 4.7, 4.2], "range_without_RPBE": [0.1, 0.3, 0.4]}}}, "in_rev-vdW-DF2": {"apart": {"CH3OH*": "O to 2 Mo", "CH3*": "C to 2 Mo", "OH*": "O to 2 Mo"}, "along_the_path": {"before": {"eV_against_the_top_on_the_structures_mesh": -0.71, "parting_C1–O5_Å": 1.47, "bonded": "O to 2 Mo"}, "top": {"eV_against_the_top_on_the_structures_mesh": 0.0, "parting_C1–O5_Å": 2.04, "bonded": "O to 2 Mo"}, "after": {"eV_against_the_top_on_the_structures_mesh": -2.86, "parting_C1–O5_Å": 5.62, "bonded": "C to 3 Mo; O to 2 Mo"}}, "at_the_top": {"bonds_to_the_slab_Å": {"O5–Mo(s)": [2.17, 2.2]}, "own_bonds_Å": {"C1–H2": 1.09, "C1–H3": 1.09, "C1–H4": 1.09, "O5–H6": 0.98}, "bader_charge_e": -0.35, "bader_charges_e": {"C1": 0.02, "H2": 0.07, "H3": 0.05, "H4": 0.04, "O5": -1.09, "H6": 0.56}, "work_function_eV": {"clean": 4.45, "with_it": 3.89}, "d_band_centre_of_the_bonded_atoms_when_clean_eV": -0.15, "moment_of_the_cell_μB": 0.47, "largest_move_of_a_slab_atom_Å": 0.08, "wavenumbers_cm-1": "444i 53 67 80 148 257 338 593 625 641 736 935 1361 1373 3002 3170 3185 3576", "structure_Å": "C1 0.00 0.00 2.95; H2 0.34 0.65 2.14; H3 0.68 -0.78 3.29; H4 -0.74 0.39 3.64; O5 -1.19 -1.12 1.73; H6 -1.68 -1.67 2.37; Mo(s) -2.38 -0.29 0.07; Mo(s) -0.36 -2.23 0.05"}}, "notes": ["No barrier was sought between the gas and its adsorbed state."], "run_times": ["a search for a fragment's poses with the learned potential PET-MAD (72 atoms): 202 s on 16 vCPUs (Intel Xeon).", "a search for a step's saddles with the learned potential PET-MAD (72 atoms): 1,015 s on 16 vCPUs (AMD EPYC).", "rev-vdW-DF2 search for a saddle and its ends in our DFT code, with the learned potential PET-MAD choosing the steps, 3 runs (72 atoms): 617 to 4,588 s each on 16 vCPUs (AMD EPYC, Intel Xeon).", "rev-vdW-DF2 relaxation of a slab in our DFT code (66 atoms): 29 s on 16 vCPUs (AMD EPYC).", "rev-vdW-DF2 single point on a slab in our DFT code, with a search for lower electronic states, 4 runs (66 to 72 atoms): 16 to 2,278 s each on 16 vCPUs (AMD EPYC, Intel Xeon).", "r²SCAN+rVV10 single point on a slab in our DFT code, with a search for lower electronic states, 2 runs (66 to 72 atoms): 117 to 2,904 s each on 16 vCPUs (AMD EPYC).", "optB88-vdW single point on a slab in our DFT code, with a search for lower electronic states, 3 runs (66 to 72 atoms): 36 to 301 s each on 16 vCPUs (AMD EPYC).", "RPBE single point on a slab in our DFT code, with a search for lower electronic states, 3 runs (66 to 72 atoms): 34 to 524 s each on 16 vCPUs (AMD EPYC).", "searches for saddles and their ends with a learned potential, and not DFT (72 atoms): 34 s on one shared H100.", "rev-vdW-DF2 force constants of an adsorbate by finite differences in our DFT code, 2 runs (72 atoms): 518 to 1,006 s each on 16 vCPUs (AMD EPYC).", "a single point in our DFT code, with no result as it passed its time limit: 10,804 s on 16 vCPUs (Intel Xeon).", "r²SCAN+rVV10 single point on a slab in our DFT code, with a search for lower electronic states (72 atoms): 2,134 s on 32 vCPUs (AMD EPYC)."]}